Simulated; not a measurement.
{"formula": "K3LiMg2Cl8", "space_group": "P-3m1", "property": "effective masses", "method": {"name": "r²SCAN+rVV10 without spin–orbit coupling or phonons, as the bare bands' conductivity masses, averaged over each edge's carriers at 300 K", "program": "The DFT code and BoltzTraP2 26.3.1", "known_error": "In our tests against HSE06 with spin–orbit coupling, r²SCAN's mean masses were 8% off for the electrons of 12 semiconductors and 13% off for the holes of nine, which were mostly too light."}, "notes": ["A carrier's mass is the harmonic mean over directions.", "The distance to the next band is the least at one k-point, among the states within 0.1 eV of the edge.", "Values are capped at 50 mₑ. A heavier mass is only rough, and the interpolation's noise can make it far too light.", "The remaining notes are on the crystal's structure and ground state.", "The gap of a halide in r²SCAN+rVV10 is typically 25 to 35% too narrow, by our tests."], "structure": {"cell": {"a": 7.001, "c": 8.806}, "sites": [["K", "1a", 0, 0, 0], ["K", "2d", "1/3", "2/3", 0.3909], ["Li", "1b", 0, 0, 0.5], ["Mg", "2d", "1/3", "2/3", 0.7989], ["Cl", "2d", "1/3", "2/3", 0.0567], ["Cl", "6i", 0.162, 0.838, 0.6805]], "relaxed_in": "r²SCAN+rVV10", "starting_structure": "a calculated one from the Alexandria database"}, "values": {"electron_mass_mₑ": 0.46, "electron_masses_by_direction_mₑ": {"in the ab plane": 0.47, "along c": 0.45}, "electron_density_of_states_mass_mₑ": 0.46, "effective_density_of_conduction_states_at_300_K_per_cm3": 7.7e+18, "conduction_bottom_at": "Γ", "distance_to_the_next_conduction_band_eV": 1.84, "hole_mass_mₑ": 2.8, "hole_masses_by_direction_mₑ": {"in the ab plane": 1.9, "along c": "over 50"}, "hole_density_of_states_mass_mₑ": 4.7, "effective_density_of_valence_states_at_300_K_per_cm3": 2.5e+20, "valence_top_at": "Γ", "distance_to_the_next_valence_band_eV": 0.05}, "ground_state": {"method": "r²SCAN+rVV10", "program": "dft", "energy_above_hull_meV_per_atom": 78, "magnetic_order": "none"}, "notes_on_the_results": {"notes": ["Holes, whose edge lies at Γ: 1.90 mₑ in the ab plane and 85 along c, with a harmonic mean of 2.83. Their density-of-states mass, with all bands and valleys, is 4.66 mₑ. At the edge's own wavevector, the next band lies 0.10 eV lower. Among the states within 0.1 eV of the edge, that vertical distance falls to about 0.05 eV."]}, "run_times": {"this_property": ["r²SCAN+rVV10 single point with band energies, 5 runs (14 atoms, 36 k-points): from 5 s (bands at 24 k-points) to 25 s (bands at 257 k-points) on 16 vCPUs (Intel Xeon), summing to 73 s.", "r²SCAN+rVV10 single point with band energies, 2 runs (14 atoms, 36 k-points): 8 s (bands at 1 k-point) and 9 s (bands at 3 k-points) on 4 vCPUs (Intel Xeon).", "BoltzTraP2, band interpolation and Boltzmann transport (14 atoms, 9 bands, 391 irreducible k-points): 10 s on 4 vCPUs (AMD EPYC).", "Together these used 21 vCPU-minutes."]}}